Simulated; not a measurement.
{"formula": "Tl2Ba2CaCu2O8", "space_group": "I4/mmm", "property": "relaxed structure and ground state", "method": {"name": "r²SCAN+D3", "program": "dft", "in_general": "The crystal is relaxed with density functional theory in a plane-wave PAW code, using r²SCAN+D3, with spin. That is r²SCAN, a meta-GGA functional, with the D3(BJ) correction for dispersion forces. DFT starts from a learned potential's guess (PET-MAD or PET-OMat) where that lies near the starting structure, and from the starting structure too where the guess goes far. A few collinear magnetic orders are tried wherever a moment survives, and the relaxation keeps the starting symmetry unless such an order lowers it. All this is at 0 K, for perfectly ordered crystals, without zero-point energy, spin–orbit coupling or a Hubbard U. D3 adds an attraction between pairs of atoms, whose strength goes by their elements and their numbers of neighbours. It is used with Becke–Johnson damping and without its three-body term. D4 has one, but its pair terms differ too, since they depend on charges and have other fitted numbers. In the binding between layers, chains or molecules, that difference outweighed the triples in about half of 38 crystals that we compared. For some elements the pairs' strength can change abruptly with the number of neighbours, which put steps of up to 75 meV per atom in the energies of their measured crystals as we scaled the cells. Such steps turned up with Cr, Mn, Fe, Co, Ni, Ge, Mo, Tc, Ru, Pd, In, Sn, W, Re, Tl and Pb, though seldom with some of them.", "caveats": ["r²SCAN binds monovalent Cu in oxides too weakly against divalent Cu and the metal, by about 0.1 eV for each Cu atom in our test against measurement. So it makes Cu₂O unstable against CuO and Cu, though the real one is stable.", "The ground state's runs didn't search the filling of the open d or f shell, so a state of lower energy, perhaps with a gap, may have been missed."]}, "notes": ["r²SCAN binds monovalent Cu in oxides too weakly against divalent Cu and the metal, by about 0.1 eV for each Cu atom in our test against measurement. So it makes Cu₂O unstable against CuO and Cu, though the real one is stable.", "The dispersion term of r²SCAN+D3 can change abruptly with an atom's number of neighbours. As we scaled measured crystals' cells, this put steps of up to 6 meV per atom in the energies of some with Tl. We didn't check this crystal or its elements' references for such a step. One could make its cell and energy wrong."], "structure": {"cell": {"a": 3.83, "c": 29.825}, "sites": [["Tl", "4e", 0, 0, 0.288], ["Ba", "4e", 0, 0, 0.1168], ["Ca", "2a", 0, 0, 0], ["Cu", "4e", 0, 0, 0.4497], ["O", "4e", 0, 0, 0.2192], ["O", "4e", 0, 0, 0.355], ["O", "8g", 0, 0.5, 0.0518]], "relaxed_in": "r²SCAN+D3", "starting_structure": "a calculated one from the Materials Project", "before_relaxation": {"space_group": "I4/mmm", "cell": {"a": 3.889, "c": 30.404}, "sites": [["Tl", "4e", 0, 0, 0.2877], ["Ba", "4e", 0, 0, 0.1172], ["Ca", "2a", 0, 0, 0], ["Cu", "4e", 0, 0, 0.4494], ["O", "4e", 0, 0, 0.2193], ["O", "4e", 0, 0, 0.3544], ["O", "8g", 0, 0.5, 0.0521]]}}, "values": {"volume_Å3_per_atom": 14.58, "density_g_per_cm3": 7.43, "formation_energy_eV_per_atom": -1.745, "band_gap_eV": 0.0, "magnetic_order": "antiferromagnetic", "net_spin_moment_μB_per_formula_unit": 0.0, "largest_atomic_spin_moment_μB": 0.43}, "notes_on_the_results": {"notes": ["Relaxed Tl₂Ba₂CaCu₂O₈: space group I4/mmm, 15 atoms in the primitive cell, 14.58 Å³ per atom, 7.43 g/cm³", "Neighbours: Tl has 6 O (1 at 2.00, 1 at 2.05 and 4 at 2.72 Å, the nearest two 180° apart). Ba has 9 O (4 at 2.72, 4 at 2.84 and 1 at 3.05 Å). Ca has 8 O at 2.46 Å [CaO₈ cube]. Cu has 5 O (4 at 1.92 and 1 at 2.82 Å) [CuO₄ square]. O1 has 5 Tl (1 at 2.05 and 4 at 2.72 Å) and 1 Ba at 3.05 Å. O2 has 1 Tl at 2.00 Å, 1 Cu at 2.82 Å and 4 Ba at 2.84 Å. O3 has 2 Cu at 1.92 Å (177° apart), 2 Ca at 2.46 Å and 2 Ba at 2.72 Å. The shortest Cu–Cu distance is 3.00 Å, Ca–Cu 3.10 Å, Ba–Cu 3.36 Å, Ba–Ca 3.48 Å, Tl–Tl 3.53 Å, Ba–Ba 3.83 Å, Ca–Ca 3.83 Å and Tl–Ba 3.92 Å.", "Formation energy: −1.745 eV per atom, from hcp Tl (space group P6_3/mmc), bcc Ba (space group Im-3m), fcc Ca (space group Fm-3m), fcc Cu (space group Fm-3m) and O₂ molecules.", "Magnetism: antiferromagnetic, with no net moment. Spins are opposed in all of the Cu–Cu pairs at 3.00 Å and in all at 3.83 Å. The pairs that O bridges at over 140° are Cu–O–Cu at 3.83 Å (177°), all opposed. The moments within atomic spheres, whose radii are about 0.4 of each atom's shortest bond and so grow with it, are Cu ±0.43 μB.", "This is the lowest state found from ten collinear starts. On the structure relaxed from parallel spins, rougher runs with fewer k-points give the states these energies in meV per Cu, by the share of Cu–Cu pairs that are opposed: this order (all at 3.00 Å, all at 3.82 Å and half at 12.24 Å), −48; none at 3.00 Å, all at 3.82 Å and half at 12.24 Å, −44; all at 3.00 Å, none at 3.82 Å and none at 12.24 Å (0.2 μB on Cu), −6.2; none at 3.00 Å, none at 3.82 Å and all at 12.24 Å (0.2 μB on Cu), −4.1; no moments, 0. With each relaxed and with the full k-points, this state lies 32 meV per Cu below the state without moments.", "Band gap (r²SCAN+D3): none, so it is a metal. The density of states at the Fermi level, averaged over about 0.1 eV, is 0.10 per eV per atom."]}, "run_times": {"this_calculation": ["r²SCAN+D3 single point, 8 runs (15 atoms): from 11 s (81 k-points, light settings) to 30 s (400 k-points) on 4 vCPUs (Intel Xeon), summing to 2.6 min.", "r²SCAN+D3 single point, 7 runs (30 atoms, spin-polarised): from 9 s (64 k-points, light settings) to 57 s (100 k-points, light settings) on 16 vCPUs, summing to 2.9 min.", "r²SCAN+D3 relaxation, 5 runs (spin-polarised): from 18 s (15 atoms, 200 k-points, 7 steps) to 39 s (30 atoms, 196 k-points, 6 steps) on 16 vCPUs, summing to 2.2 min.", "r²SCAN+D3 single point (30 atoms, 196 k-points, spin-polarised): 1.9 min on 16 vCPUs (AMD EPYC).", "r²SCAN+D3 relaxation (30 atoms, 196 k-points, spin-polarised, 8 steps): 11 min on 32 vCPUs (AMD EPYC).", "r²SCAN+D3 single point with band energies (30 atoms, 196 k-points, bands at 123 k-points, spin-polarised): 2.1 min on 16 vCPUs (Intel Xeon).", "s-dftd3, D3 dispersion energies at several volumes (15 atoms): 2 s on 4 vCPUs (AMD EPYC).", "Together these used 8.7 vCPU-hours."]}}